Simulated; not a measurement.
{"film": "amorphous In–Sn–Zn oxide (In:Sn:Zn = 1:1:1)", "defect": "one H in an oxygen vacancy", "series": "Single H atoms in oxygen vacancies in amorphous In–Sn–Zn oxide (In:Sn:Zn = 1:1:1), from site to site", "method": "Plane-wave PAW DFT in our DFT code, at the one k-point (¼, ¼, ¼) and at the film's own fixed lattice. r²SCAN found the structures, with the middle of a smooth cutoff at 330 eV in the searches and then at 540 eV. HSE06, DD-PBE0 and HISS are single points at those structures, at 510 eV. DD-PBE0 has 1/ε∞ = 0.256 of exact exchange, by the film's calculated ε∞, and HISS is a double range-separated hybrid. An even number of electrons was relaxed without spin, and then tested for a lower magnetic state in r²SCAN, but in the hybrids only at saddles with a narrow gap. \"HSE06, relaxed\" is no single point, but has each structure converged again in HSE06. At each charge DFT relaxed starting structures about the site, and for a full shell that stayed there a learned potential proposed more. The lowest form at the site was taken, which needn't be the lowest in the cell. Where hops were searched, it then settled, step by step, into any lower minimum that it reaches with its electrons kept, either over less than 0.2 eV or, if that minimum is no hop away, by a way no higher than its lowest hop. Values are for the settled form unless they say otherwise. Only forms with the H on metal were searched, and a hydroxyl beside trapped electrons may lie lower, as one did by 1.1 eV in r²SCAN in a cell of amorphous SnO₂. Further electrons count as the defect's if a metal within 4.2 Å of the H has a good share of them, so their trap may be a new bond beside it. Some starts at −1 moved metals, an O or the H by 1 to 3 Å to make room for one, and how fast such a form arises is unknown. The learned potential followed up only the first round of those starts, and only where that gave a new or lower form. A formation energy has the Fermi level at the conduction edge, counts O from ½O₂ and H from ½H₂ at rest, and has Kumagai and Oba's correction for a charge's images. A level (q/q′) is the Fermi level at which those charges tie. Levels are counted from the same method's conduction edge in the perfect cell, with its atoms at rest, so a negative one is in the gap and a positive one in the band. That edge is at Γ, from a 2×2×2 mesh. Electrons that spread over more than a quarter of the atoms are the band's, and give no value. Atoms' shares and charges, lengths and harmonic wavenumbers are r²SCAN's. A free energy adds the ideal gas and three modes for each atom that comes or goes, and no other change in the film's vibrations or edges. To see whether the glass itself had relaxed, each full shell's form was undone, with any missing O put back in the best of up to 25 holes. A form one hop away wasn't, and may include such a gain. It's the end of one of the lowest few hops, and others may end lower. A metal counts as bonded to O and to H within 2.65 and 2.45 Å for In, 2.6 and 2.35 Å for Sn and 2.5 and 2.25 Å for Zn. A bond to O is broken or made if it passes that by 0.15 Å on both sides. Coordinates are in Å from the O, the vacant site, the H or the middle of two H.", "film's_making": "The film is modelled by 6 cubic and periodic cells of 150 atoms, with no surface and no hydrogen of their own. They're fully oxidised (In at +3, Sn at +4, Zn at +2), so no cation dopes them, and they have no carriers. A learned potential cooled each from a melt, at 30 K/ps from 1,900 to 700 K, at no pressure. Its cations began mixed at random, and cells so small can't show whether they would separate. 1 more of this film's cells was dropped for beginning to crystallise. r²SCAN relaxed the cells to zero pressure, though a cube keeps a shear stress, mostly of 1 to 2 GPa, and aged them: it put a vacancy (neutral, and +2) or a proton at each O, or a hydride beside each metal atom, relaxed, undid that and relaxed again, and kept forms that were over 0.04 eV lower with no O–O or metal–metal bond. A wider search can still find lower ones. A sputtered or ALD film isn't made so, and its structure may differ.", "known_errors": "A random sample of defects was repeated, across some tens of amorphous oxides of In or Sn with various other cations. At the same structures, 34 r²SCAN levels differed in VASP by 0.03 eV, and 70 formation energies by 0.05 (root mean squares; 2 and 4% of the gap). From each method's conduction edge, 136 levels lay on average 0.53 eV higher in r²SCAN than in the RPA with G₀W₀'s edge, and 0.38 higher in HSE06 (20 and 14% of G₀W₀'s gap). DD-PBE0's and HISS's differed from the RPA's by 2 and 4% of it (root mean squares), though their gaps are 19 and 23% wider. None of those was a one-electron level, or that of a hydroxyl's own search. The following tests are of the same methods in amorphous In–Ga–Zn oxides, and not in this film. At 34 sites r²SCAN's search was repeated with twice the effort and another seed. Of their 60 forms, 49 kept their energy within 0.05 eV. Seven came out lower, by up to 0.4 eV (about 30% of r²SCAN's gap), and four higher, by up to 0.75. Forms in five compositions were relaxed again in cells eight times as large, in r²SCAN at the lower cutoff and with no new search. Some bare vacancies then gave their electrons to the band, and fell by 0.4 to 1.5 eV (30% of r²SCAN's gap or more), so the small cell can hold forms that a film wouldn't. They were all three neutral ones whose filled level lay within 0.3 eV of the conduction edge, three of 13 from there to 0.7, and seven of nine at +1 within 0.6, but none of 13 deeper forms. With electrons kept at the defect, 39 levels moved by 0.05 eV (root mean square; 4% of that gap), and 81 formation energies by 0.06, but 20 others, in which more than five atoms move over 0.5 Å, by 0.18 (15%). Those tests were made before starts that rearrange the film were added at −1. With about twice the starts, that form's energy then stayed within 0.05 eV at 11 of 16 sites, fell at two, by up to 0.7 eV (about half of r²SCAN's gap), and rose at three, by up to 0.5. In cells eight times as large, 20 forms with two electrons trapped beside one H were relaxed again too. Five of the nine whose filled level lay over r²SCAN's conduction edge or within 0.3 eV of it gave them to the band, but none of 11 deeper ones. With their electrons kept, their levels moved by 0.05 eV (root mean square; 3% of r²SCAN's gap).", "lab_check": "Nothing that this method gives for defects in this film has been checked against measurements. Against six measured amorphous oxides with Sn or Mg, HSE06's gaps were on average 31% too narrow, and HISS's and DD-PBE0's 12 and 15% off (root mean squares). What follows is of the same method in oxides of In, Ga and Zn alone. We found no measured thermodynamic level or formation energy of this defect in an amorphous film, so those and their trends with composition are unchecked. In crystalline ZnO, r²SCAN makes H on an O site a shallow donor, as is observed. Five of hydrogen's harmonic wavenumbers in crystalline ZnO and In₂O₃ were 5.3% from measured ones in r²SCAN (root mean square, with the stretches' anharmonicity taken out), which just misses our bar of 5%. This defect's two were 8% low and 5% high. HSE06's gap of amorphous InGaZnO₄ is 21% under measured ones, and DD-PBE0's and HISS's are 8 to 9% over.", "cell": {"atoms": "In20 Sn20 Zn20 O90", "side_Å": 12.39, "film's_density_g/cm³": 6.49}, "site": "cell 6, site 113 (In3Sn), an O that was chosen at random, apart from its cell's others", "that_O_in_the_perfect_film": {"its_metals_(and_how_many_O_each_has)": "Sn at 2.04 Å (6 O), In at 2.16 Å (6 O), In at 2.29 Å (6 O), In at 2.35 Å (6 O)", "Bader_charge_e": -1.31, "electron's_potential_energy_over_the_mean_at_O_eV": 0.01, "atoms_within_3.5_Å_xyz": "O 0.00 0.00 0.00; Sn -0.20 0.13 -2.03; In -1.12 -0.28 1.83; In 1.39 -1.79 0.32; In 1.53 1.62 0.74; O 1.28 -1.30 -2.04; O 0.96 1.78 -1.85; O 2.72 -0.17 0.30; O 0.42 1.02 2.55; O 0.49 -1.64 2.32; O -2.00 -0.82 -2.02; O -2.78 0.72 0.87; O -0.29 2.99 0.32; O -2.17 -1.98 0.96; Zn -2.15 2.31 0.11; O -1.65 1.97 -1.87; Sn -3.23 -0.98 -0.44; O 0.21 -3.40 -0.51"}, "cell's_gap_eV": {"r²SCAN": 0.93, "HSE06": 1.97, "DD-PBE0": 2.72, "HISS": 2.87, "HSE06, relaxed": 2.05}, "calculated_static_permittivity_in_the_correction": 15.0, "charges": [{"charge": "+1", "starting_structures": "28", "hydrogen_is": "H on metal", "hydrogen": [{"nearest_O_Å": 2.696, "its_metals": "Sn at 1.84 Å (5 O), In at 2.06 Å (5 O)", "Bader_charge_e": -0.47}], "from_the_chosen_site_Å": 0.45, "film's_change": {"furthest_move": "Zn by 1.41 Å", "move_over_0.5_Å": "2 Zn, 1 In and 3 O", "bonds_broken": "1 In–O and 6 Zn–O", "bonds_made": "3 In–O, 1 Sn–O and 4 Zn–O"}, "atoms_within_3.5_Å_xyz": "H 0.00 0.00 0.00; Sn 0.05 0.13 -1.84; In -0.69 -0.40 1.90; O -1.74 -0.89 -1.86; O 1.29 1.73 -1.62; O -2.44 0.63 1.06; O 1.53 -1.22 -1.97; O -1.32 1.92 -1.66; O 2.79 -0.02 0.69; O 0.73 1.01 2.65; O -1.81 -2.03 1.08; Zn -1.84 2.26 0.34; O 0.06 2.93 0.53; In 2.00 1.95 1.18; O 0.94 -1.65 2.42; Sn -2.98 -1.08 -0.27; In 2.55 -2.11 0.47", "H's_wavenumbers_cm⁻¹": [1510, 815, 698], "formation_energy_eV": {"r²SCAN": 2.88, "HSE06": 2.92, "DD-PBE0": 3.27, "HISS": 3.59, "HSE06, relaxed": 2.98}, "of_which_the_images'_correction_in_r²SCAN_eV": 0.03, "a_lower_form_one_hop_away": {"hop": "from H on metal to a hydroxyl", "barrier_in_r²SCAN_eV": 1.27, "formation_energy_eV": {"r²SCAN": 2.65, "HSE06": 2.73, "DD-PBE0": 3.1, "HISS": 3.73, "HSE06, relaxed": 2.77}}, "to_add_for_a_free_energy_eV": {"note": "Those two gases can't be in equilibrium together. In H₂, water sets a far lower potential for O, which wasn't calculated."}}, {"charge": "0", "starting_structures": "10, of which 9 gave electrons to the conduction band", "hydrogen_is": "H on metal", "hydrogen": [{"nearest_O_Å": 2.611, "its_metals": "Sn at 1.83 Å (4 O), In at 2.23 Å (5 O)", "Bader_charge_e": -0.43}], "trapped_electrons": {"of_the_highest_filled_level": "Sn with 5 O has 20% (and gains 0.52 e), Sn with 4 O has 8% (and gains 0.44 e)", "closest_of_those_metals": "Sn–Sn at 3.45 Å, against 3.60 in the perfect film"}, "from_the_chosen_site_Å": 0.57, "film's_change": {"furthest_move": "O by 3.52 Å", "move_over_0.5_Å": "3 O and 1 In", "bonds_broken": "1 In–O, 2 Sn–O and 3 Zn–O", "bonds_made": "3 In–O, 1 Sn–O and 4 Zn–O"}, "trapped_electrons'_Kohn–Sham_level_eV": {"r²SCAN": -0.87, "HSE06": -1.45, "DD-PBE0": -2.17, "HISS": -2.14, "HSE06, relaxed": -1.34}, "formation_energy_eV": {"r²SCAN": 7.24, "HSE06": 7.29, "DD-PBE0": 7.33, "HISS": 7.97, "HSE06, relaxed": 7.29}}, {"charge": "−1", "starting_structures": "134, of which 89 gave electrons to the conduction band, 3 went to another place or bonding and 10 trapped their charge elsewhere in the film", "hydrogen_is": "H on metal", "hydrogen": [{"nearest_O_Å": 2.606, "its_metals": "Sn at 1.83 Å (5 O), In at 2.05 Å (5 O)", "Bader_charge_e": -0.48}], "trapped_electrons": {"of_the_highest_filled_level": "In with 4 O has 23% (and gains 0.81 e), Zn with 4 O has 10% (and gains 0.20 e)", "closest_of_those_metals": "In–Zn at 2.48 Å, against 3.28 in the perfect film"}, "from_the_chosen_site_Å": 0.42, "film's_change": {"furthest_move": "O by 1.84 Å", "move_over_0.5_Å": "9 O, 2 Zn, 1 In and 1 Sn", "bonds_broken": "2 In–O, 1 Sn–O and 6 Zn–O", "bonds_made": "3 In–O, 2 Sn–O and 6 Zn–O"}, "atoms_within_3.5_Å_xyz": "H 0.00 0.00 0.00; Sn 0.05 0.07 -1.83; In -0.84 0.04 1.87; O 1.48 -1.40 -1.62; O -1.99 -1.52 0.97; O 1.42 1.58 -1.70; O -1.27 2.01 1.33; O 2.69 -0.05 0.61; In 1.81 -2.02 0.56; O -1.75 -0.96 -1.94; O -1.13 1.87 -1.85; O 0.75 -1.64 2.42; O 0.87 1.00 2.73; In 2.07 1.92 1.14", "H's_wavenumbers_cm⁻¹": [1556, 799, 724], "trapped_electrons'_Kohn–Sham_level_eV": {"r²SCAN": 0.3, "HSE06": -0.13, "DD-PBE0": -0.8, "HISS": -0.53, "HSE06, relaxed": -0.22}, "formation_energy_eV": {"r²SCAN": 5.7, "HSE06": 5.48, "DD-PBE0": 5.19, "HISS": 5.68, "HSE06, relaxed": 5.44}, "of_which_the_images'_correction_in_r²SCAN_eV": 0.11, "to_add_for_a_free_energy_eV": {"note": "Those two gases can't be in equilibrium together. In H₂, water sets a far lower potential for O, which wasn't calculated."}}], "level_(+1/−1)_from_the_conduction_edge_eV": {"r²SCAN": 1.41, "HSE06": 1.28, "DD-PBE0": 0.96, "HISS": 1.04, "HSE06, relaxed": 1.23}, "that_level_with_the_lower_forms_one_hop_away_eV": {"r²SCAN": 1.52, "HSE06": 1.37, "DD-PBE0": 1.04, "HISS": 0.97, "HSE06, relaxed": 1.33}, "stable_charge_at_the_conduction_edge,_before_any_hop": {"r²SCAN": "+1", "HSE06": "+1", "DD-PBE0": "+1", "HISS": "+1", "HSE06, relaxed": "+1"}, "those_methods_agree_on_it": true, "formation_energy_of_this_site's_vacancy_with_no_H,_before_any_settling_elsewhere,_by_charge_eV": {"+2": {"r²SCAN": 3.11, "HSE06": 3.24, "DD-PBE0": 3.92, "HISS": 4.34, "HSE06, relaxed": 3.33}, "0": {"r²SCAN": 3.87, "HSE06": 3.77, "DD-PBE0": 3.83, "HISS": 4.5, "HSE06, relaxed": 3.77}}, "energy_of_filling_it_from_H₂,_for_each_H,_with_electrons_at_the_conduction_edge_eV": {"from charge 0 to +1": {"r²SCAN": -0.99, "HSE06": -0.85, "DD-PBE0": -0.56, "HISS": -0.91, "HSE06, relaxed": -0.79}, "from charge +2 to +1": {"r²SCAN": -0.23, "HSE06": -0.32, "DD-PBE0": -0.66, "HISS": -0.75, "HSE06, relaxed": -0.34}}, "notes": ["At charge 0, the program warns of unconfirmed_state in r²SCAN, HSE06, DD-PBE0 and HISS.", "At charge 0, the form given is a separate and much higher structure, and not the lowest charge's form with one electron fewer, so no level is taken from it.", "At charge −1, in r²SCAN, HSE06 and relaxed HSE06, the highest filled level lies over the conduction edge or within 0.3 eV of it, so in a larger cell the band may take its electrons.", "At charge −1, a start whose charge was trapped further off, and so doesn't count as this defect's, lay 0.8 eV lower in the search.", "At charge −1, the film doesn't go back once the defect is undone, but in r²SCAN stays 0.47 eV over where it began."], "note_on_the_runs": "A run of rough relaxations has up to four, with the time of all and the steps of the longest.", "run_times": ["rough r²SCAN relaxations of a search, in our DFT code, 85 runs (150 atoms): 91 to 2,236 s each on 4 vCPUs (AMD EPYC, AMD EPYC 9755, Intel Xeon).", "relaxations with a learned potential, and not DFT, 2 runs (150 atoms): 6 to 7 s each on one shared H100.", "r²SCAN relaxation and single point, in our DFT code, 6 runs (150 atoms): 201 to 905 s each on 8 vCPUs (AMD EPYC, AMD EPYC 9755, Intel Xeon).", "single points in HSE06, DD-PBE0, HISS, with the search for lower states, in our DFT code, 5 runs (150 atoms): 38 to 163 s each on one H100.", "HSE06 relaxation and single point, in our DFT code, 5 runs (150 atoms): 24 to 66 s each on one H100.", "r²SCAN force constants by finite differences, in our DFT code, 3 runs (150 atoms): 137 to 383 s each on 8 vCPUs (AMD EPYC, AMD EPYC 9755, Intel Xeon).", "the molecule O₂ in each method, in our DFT code (2 atoms): 66 s on one H200.", "the molecule H₂ in each method, in our DFT code (2 atoms): 73 s on one H200.", "single points in r²SCAN, HSE06, DD-PBE0, HISS, with the search for lower states, in our DFT code (150 atoms): 102 s on one H100.", "single points in HSE06, with the search for lower states, in our DFT code (150 atoms): 49 s on one H100."]}